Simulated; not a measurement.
{"formula": "La2AuGa7", "space_group": "P-4m2", "property": "optical response and colour of a metal", "method": {"name": "r²SCAN", "program": "dft", "known_error": "In our tests on 21 metals, its reflectance near 633 nm missed the measured one by 4 percentage points in the median, but by 19 to 28 in copper, TiN and AuAl₂, and in an earlier test by 38 in VN."}, "notes": ["The spectrum is that of independent particles, without local fields or spin–orbit coupling. The free electrons' damping isn't calculated, but taken as 0.1 eV. The transitions between bands are smeared by 0.1 eV, and their lifetimes, which would smooth peaks and dips, are left out.", "A reflectance is a flat surface's at normal incidence, and the colour is that of its mirror reflection in daylight. They and ε are means over polarisations. The film is free-standing and has that mean ε, and the sunlight is AM1.5G. The sphere is far smaller than the wavelength, and a value for a range is a mean over photon energy.", "r²SCAN misplaces the f levels of La, so the transitions from or to them are unreliable.", "The lowest plasmon is taken as the first energy at which ε₁ rises through zero with an ε₂ under 2, or under 5 if that zero is sharp. The strongest peak of energy loss can lie far higher. Over 8 eV ε₁ often grazes zero, so the plasmon can be many eV wide, and another zero could have counted. Its energy hasn't been tested against measurement."], "values": {"unscreened_plasma_energy_of_free_electrons_eV": 2.98, "least_unscreened_plasma_energy_over_polarisations_eV": 1.68, "polarisation_of_plasmon_and_onset": "across c", "lowest_plasmon_eV": 13.32, "interband_onset_eV": null, "reflectance_percent": {"450 nm": 61, "550 nm": 62, "633 nm": 62, "650 nm": 62}, "permittivity_at_633_nm": {"ε1": -3.7, "ε2": 30}, "interband_ε2": {"0.5 eV": 82, "0.75 eV": 65, "1 eV": 50, "1.25 eV": 44, "1.5 eV": 36, "2 eV": 29, "3 eV": 18, "5 eV": 7.2}, "plasmonic_quality_−ε1/ε2_at_633_nm": 0.13, "colour_CIELAB": {"L*": 83, "a*": 0, "b*": 1, "C*": 1}, "sunlight_absorbed_by_an_opaque_piece_percent": 35, "daylight_through_a_10_nm_film_percent": 16, "width_of_hyperbolic_range_eV": 0.0, "absorption_of_a_small_sphere_in_water_um2_per_um3": {"400 to 700 nm": 12, "700 to 1350 nm": 3.7}, "mean_interband_ε2_from_800_to_2500_nm": 53}, "structure": {"cell": {"a": 4.405, "c": 10.485}, "sites": [["La", "2g", 0, 0.5, 0.2482], ["Au", "1a", 0, 0, 0], ["Ga", "1b", 0.5, 0.5, 0], ["Ga", "1c", 0.5, 0.5, 0.5], ["Ga", "1d", 0, 0, 0.5], ["Ga", "2g", 0, 0.5, 0.6319], ["Ga", "2g", 0, 0.5, 0.8678]], "relaxed_in": "r²SCAN", "starting_structure": "a calculated one from the Alexandria database"}, "ground_state": {"method": "r²SCAN", "program": "dft", "energy_above_hull_meV_per_atom": 17, "magnetic_order": "none"}, "notes_on_the_results": {"notes": ["The free electrons' plasma energy is 2.98 eV (3.5 across c and 1.7 along c). The plasmon is given for light polarised across c, where the crystal conducts best. With the transitions between bands, the lowest plasmon lies at 13.32 eV, where that polarisation's ε₁ rises through zero and ε₂, with the free electrons' part, is 0.37.", "For light polarised across c, the ε₂ of the transitions between bands is already over 1 at 0.3 eV, the lowest energy that is looked at, so no onset is given. A clear window, in which it stays under 1 just above the plasmon, is looked for only where the plasmon lies under 5 eV.", "The absorption of a small sphere of it in water has no strong, clear peak between 0.5 and 5 eV, but rises to 72 μm² per μm³ by 5 eV. The sphere's plasmon needs ε₁ near −3.5 and a small ε₂.", "From 0.3 eV, the lowest energy that is looked at, to 1.28 eV, ε₁ is negative for one polarisation and positive for another. But to count as hyperbolic it has to be larger in size than ε₂ in both, and no such range is 0.05 eV wide. Within that stretch it comes nearest at 0.40 eV, where ε is −82 + 142i across c and 66 + 59i along c.", "The remaining notes are on the crystal's structure and ground state.", "The crystal lies 17 meV per atom above another structure of this formula, one from the Materials Project in space group P4mm."]}, "run_times": {"this_property": ["r²SCAN single point with independent-particle optics (10 atoms, 294 k-points, 147-point k-mesh for the optics, 150 bands, k·p interpolation between the k-points): 5.8 min on 4 vCPUs (Intel Xeon)."]}}